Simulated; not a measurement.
{"formula": "Pd7Au5", "space_group": "C2/m", "property": "Mössbauer parameters", "of": {"nucleus": "197Au"}, "method": {"name": "r²SCAN", "program": "dft", "known_error": "Those of linear gold(I) were 11 to 38% too small, and those of square-planar gold(III) up to 1.9 mm/s off, most of all where the measured one is near zero."}, "notes": ["Spin–orbit coupling is left out, which can move the gradients at and beside Au. In our tests it moved some heavy elements' by next to nothing, and Bi's in Bi₂Se₃ by over half."], "caution": "Some of these results are doubtful; see the notes after them.", "structure": {"cell": {"a": 14.647, "b": 2.819, "c": 10.53, "beta": 117.87}, "sites": [["Pd", "2a", 0, 0, 0], ["Pd", "4i", 0.1385, 0, 0.7484], ["Pd", "4i", 0.1661, 0, 0.4985], ["Pd", "4i", 0.4727, 0, 0.7494], ["Au", "2d", 0, 0.5, 0.5], ["Au", "4i", 0.1943, 0, 0.2538], ["Au", "4i", 0.336, 0, 0.0033]], "relaxed_in": "r²SCAN", "starting_structure": "a calculated one from the Alexandria database"}, "values": {"sites": {"Au1": {"isomer_shift_mm_per_s": null, "quadrupole_splitting_mm_per_s": 0.11, "Vzz_1e21_V_per_m2": 0.93, "asymmetry": 0.78, "Vzz_axis": "along c (towards a neighbouring Pd)"}, "Au2": {"isomer_shift_mm_per_s": null, "quadrupole_splitting_mm_per_s": 0.17, "Vzz_1e21_V_per_m2": 1.57, "asymmetry": 0.11, "Vzz_axis": "at 14° to its shortest bond (to Pd)"}, "Au3": {"isomer_shift_mm_per_s": null, "quadrupole_splitting_mm_per_s": 0.19, "Vzz_1e21_V_per_m2": 1.78, "asymmetry": 0.21, "Vzz_axis": "at 55° to its shortest bond (to Pd)"}}}, "ground_state": {"method": "r²SCAN", "program": "dft", "energy_above_hull_meV_per_atom": 36, "magnetic_order": "none"}, "notes_on_the_results": {"notes": ["The parameters are for atoms at rest. Velocities are for the γ ray of 77.3 keV. The splitting has the sign of eQVzz, for the ground level's tabulated quadrupole moment Q of +547 mb (Stone, IAEA, INDC(NDS)-0833, 2021). A site's number counts its element's sites in the structure's order.", "At Au1 the isomer shift comes out as +0.52 mm/s.", "At Au1, a coarser mesh of k-points changes the quadrupole splitting by 0.01 mm/s.", "At Au2 the isomer shift comes out as +0.33 mm/s.", "At Au3 the isomer shift comes out as −0.05 mm/s.", "By Löwdin's projections in the DFT code, Au1's d orbitals hold 9.73 electrons, and dxy + dx²−y² − (dxz + dyz)/2 − dz² is 0.00, with z along the axis of Vzz; Au2's d orbitals hold 9.73 electrons, and dxy + dx²−y² − (dxz + dyz)/2 − dz² is −0.01, with z along the axis of Vzz; Au3's d orbitals hold 9.75 electrons, and dxy + dx²−y² − (dxz + dyz)/2 − dz² is −0.01, with z along the axis of Vzz. These counts move charge from anions to cations, so they compare only between sites with like neighbours, and to about 0.03 electron. A positive imbalance makes Vzz more positive, but uneven p orbitals, which aren't counted, often outweigh it.", "The isomer shift is against a source in Pt, from the density at the nucleus by a straight line that is fitted to the measured shifts of 12 sites. It misses those by nearly a fifth of their range, so the shift isn't given as a value."]}, "run_times": {"this_property": ["r²SCAN single point with electric field gradients (12 atoms, 960 k-points): 40 s on 16 vCPUs (Intel Xeon).", "r²SCAN single point with electric field gradients on a coarser k-mesh as a check (12 atoms, 480 k-points): 68 s on 4 vCPUs (Intel Xeon).", "r²SCAN single point (12 atoms, 480 k-points): 25 s on 16 vCPUs (AMD EPYC).", "Together these used 22 vCPU-minutes."]}}